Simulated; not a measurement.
{"formula": "CsDyVBr6", "space_group": "P312", "property": "relaxed structure and formation energy", "method": {"name": "r²SCAN+U+rVV10 (U = 1 eV on V)", "program": "our DFT code", "known_error": "On oxides and halides with a U in our tests, it missed measured formation enthalpies by 0.03 eV per atom and volumes by 2% on average. Its competing phases and elements may have used any of our builds. Put on one zero, their energies agreed within 0.13 meV per atom in nine of ten, but about one magnetic run in fifty ended in another state."}, "notes": ["A learned potential took the relaxation's first steps, and DFT finished it. No distortion of lower symmetry was looked for, except any that an order of spins or orbitals brings, so the crystal may be unstable against one.", "The hull is built from a list of measured and predicted phases of these elements, in the same method. Most of those were relaxed by a learned potential and then loosely by DFT, which in a few left the potential's cell as it was.", "The energies of the metals with a U, and of O₂, F₂ and Cl₂, each have a shift that is fitted to measured formation enthalpies.", "Our list of phases has no other structure of this formula, so none was compared.", "Dy is calculated as trivalent, with its 4f electrons held in the core, so their moment and levels are left out. Its PAW file is pslibrary's, regenerated with an added f projector that was set by agreement with VASP.", "Holding 4f in the core leaves false steps in formation energy from one lanthanide to the next. The energy above the hull mostly cancels these steps. A frozen 4f shell overstates the lanthanides' contraction. In our r²SCAN tests against measured cells, insulators' volumes were typically 2% too large with Pr or Nd and 1 to 2% too small with Dy to Tm, against 0.5% too large with Y, La or Lu.", "In our tests on five chlorides and bromides, the gap in r²SCAN with a U was up to 1.5 eV too narrow.", "r²SCAN+U+rVV10 can choose the wrong magnetic order, or give one to a crystal that really has none."], "caution": "Some of these results are doubtful; see the notes after them.", "values": {"formation_energy_eV_per_atom": -1.799, "energy_above_hull_meV_per_atom": 53, "band_gap_eV": 3.17, "gap_is_direct": false, "least_direct_gap_eV": 3.22, "density_g_per_cm3": 4.01, "volume_Å3_per_atom": 38.02, "magnetic_order_without_4f_moments": "ferromagnetic", "kind_of_order_is_decided_in_this_method": false, "net_moment_without_4f_moments_μB_per_formula_unit": 3.0, "dimensions_of_bonding": 3, "is_polar": false, "nearest_neighbours_Å": {"V–Br": 2.66, "Dy–Br": 2.79, "Cs–Br": 3.56}, "neighbours": {"Cs": "6 Br at 3.56 Å", "Dy": "6 Br at 2.79 Å [DyBr₆ octahedron, angles 83 to 95°]", "V": "6 Br at 2.66 Å [VBr₆ octahedron, angles 88 to 95°]", "Br": "1 V at 2.66 Å, 1 Dy at 2.79 Å and 1 Cs at 3.56 Å"}, "lowest_mixture_of_other_formulas": [{"formula": "CsDy2Br7", "space_group": "Pnma", "share_of_atoms": 0.556, "formation_energy_eV_per_atom": -2.162, "structure_is_by_analogy": true}, {"formula": "CsVBr3", "space_group": "P6_3/mmc", "share_of_atoms": 0.278, "formation_energy_eV_per_atom": -1.617, "structure_is_from": "the Materials Project"}, {"formula": "VBr2", "space_group": "P-3m1", "share_of_atoms": 0.167, "formation_energy_eV_per_atom": -1.209, "structure_is_from": "the Materials Project"}], "energy_above_that_mixture_meV_per_atom": 53}, "structure": {"cell": {"a": 6.945, "c": 8.193}, "sites": [["Cs", "1a", 0, 0, 0], ["Dy", "1d", "1/3", "2/3", 0.5], ["V", "1f", "2/3", "1/3", 0.5], ["Br", "6l", 0.3681, 0.0141, 0.3086]], "relaxed_in": "r²SCAN+U+rVV10 (U = 1 eV on V)", "before_relaxation": {"source": "a calculated one from the Alexandria database", "space_group": "P312", "cell": {"a": 7.061, "c": 8.321}, "sites": [["Cs", "1a", 0, 0, 0], ["Dy", "1d", "1/3", "2/3", 0.5], ["V", "1f", "2/3", "1/3", 0.5], ["Br", "6l", 0.3759, 0.0166, 0.3113]]}}, "notes_on_the_results": {"notes": ["Through its 6 Br, Dy shares edges with 3 V. Through its 6 Br, V shares edges with 3 Dy. That count leaves out Cs.", "The formation energy is relative to bcc Cs, hcp Dy (taken without spin, though weak 5d moments would lower that metal by about 20 meV per atom in r²SCAN with 4f frozen), V's fitted energy and solid Br₂.", "The magnetic order is undecided, since the lowest states are too close to rank with confidence.", "Occupations of the d shells' natural orbitals, out of 1 for each spin, with U = 1 eV on V: V, majority 0.99 × 3, 0.16 × 2 and minority 0.13 × 2, 0.03 × 3.", "The band gap is indirect, from M to a point near k = (0.33, 0.33, 0.38). Both edges of the gap belong to the majority spin. The least direct gap within one spin lies at a point near k = (0.28, 0.24, 0.36). Here k is in the reciprocal axes of the conventional cell."]}, "run_times": {"relaxation_and_ground_state": ["The learned potential PET-OMat, first guess at the structure, which DFT may not use (9 atoms): 9 s on 4 vCPUs (AMD EPYC).", "Our DFT code, r²SCAN+U+rVV10 single point, 6 runs (spin-polarised): from 6 s (9 atoms, 3×3×3 k-mesh, light settings) to 13 s (18 atoms, 12 k-points, light settings) on 4 vCPUs (AMD EPYC), summing to 55 s.", "Our DFT code, r²SCAN+U+rVV10 relaxation, 3 runs (spin-polarised): from 9 s (9 atoms, 150 k-points, 2 steps) to 21 s (18 atoms, 75 k-points, 2 steps) on 16 vCPUs (Intel Xeon), summing to 41 s.", "Our DFT code, r²SCAN+U+rVV10 single point (9 atoms, 3×3×3 k-mesh, light settings): 11 s on 4 vCPUs (AMD EPYC).", "Our DFT code, r²SCAN+U+rVV10 single point with band energies, 3 runs (9 atoms, 150 k-points, spin-polarised): from 19 s (bands at 33 k-points) to 23 s (bands at 21 k-points) on 16 vCPUs (Intel Xeon), summing to 65 s.", "Together these used 33 vCPU-minutes."]}}